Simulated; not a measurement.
{"material": "amorphous Si₅₃Mg₃₁Sr₁₆ oxide", "family": "silicate glasses and oxynitrides", "design": {"base": "Si", "second": "Sr", "second_percent": 16, "third": "Mg", "third_percent": 31, "fourth": null, "fourth_percent": 0, "nitrogen": 0}, "nominal_atomic_percent": {"Mg": 12.25, "O": 60.47, "Si": 20.95, "Sr": 6.32}, "method": "One cell of this glass, which learned potentials quenched from the melt and DFT then relaxed. One cell's values scatter about the glass's. Springs kept the hot anions from pairing. So fast a quench leaves more disorder than a real glass has, and the composition may really crystallise or unmix. VASP then calculated the cells in r²SCAN+rVV10 at one k-point, without spin. A learned potential proposes how the ions follow a strain or a field, and directions in which it slides are pinned. That can leave one cell's modulus a fifth too high. The moduli are Voigt's averages, an upper bound. Neighbours are counted within 1.32 times the cation's usual distance to its three nearest anions, and their means are over the cations. The mean bond length averages each kind of bond's median. The formation energy is from the elements' crystals and molecules, with no correction. The electrons' responses are plain r²SCAN's. The spectrum is of independent electrons on a finer mesh, with the empty bands raised by HSE06's shift. Tauc's line is fitted where α is 30,000 to 200,000 per cm, and no gap is given where it ends well below the cells' lowest transitions. The index is at 633 nm, from ε∞ in a finite field, with that spectrum's dispersion.", "check_against_measurements": {"summary": "Against measurements on dense films and bulk glasses of oxides and oxynitrides, this method's mean error, and its root-mean-square error in a change, were: density 1% low and 5% (45 cases); Young's modulus 18% low and 21% (29 cases); index 1% high and 3% (34 cases); dielectric constant κ 3% low and 37% (76 cases); Tauc gap 13% low and 23% (31 cases, and 1 with no value). Over amorphous materials of all sorts, they were 1% high and 2% for 50 bond lengths, and 1% high and 13% for 53 coordination numbers. No formation energy or thermal conductivity was compared.", "properties": {"density": {"bar": "met", "least_change_taken_as_resolved": "12%"}, "Young's modulus": {"bar": "missed, with an error in a change of 21% (23% among films), against a bar of 11% and 64% for predicting no change", "least_change_taken_as_resolved": "26%"}, "refractive index": {"bar": "missed, with an error in a change of 4.1% among films, against a bar of 3.5% and 19% for predicting no change", "least_change_taken_as_resolved": "7%"}, "dielectric constant κ": {"bar": "missed, with an error in a change of 37% (45% among films), against a bar of 15% and 90% for predicting no change", "least_change_taken_as_resolved": "45%"}, "Tauc gap": {"bar": "missed, with an error in a change of 23%, against a bar of 9% and 39% for predicting no change", "least_change_taken_as_resolved": "26%"}, "mean bond length": {"bar": "missed, with an error in a change of 2.7% among films, against a bar of 2% and 22% for predicting no change", "least_change_taken_as_resolved": "4%"}, "mean coordination number": {"bar": "missed, with an error in a change of 13% (15% among films), against a bar of 10% and 69% for predicting no change", "least_change_taken_as_resolved": "17%"}}}, "atoms_in_the_cell": {"Mg": 12, "O": 61, "Si": 21, "Sr": 7}, "density_g_per_cm3": 3.177, "youngs_modulus_gpa": 79.95, "mean_coordination": 4.875, "mean_bond_length_angstrom": 2.036, "formation_energy_ev_per_atom": -3.086, "static_dielectric_constant": 8.009, "refractive_index": 1.618, "tauc_gap_ev": 5.988, "bulk_modulus_gpa": 57.514, "shear_modulus_gpa": 31.518, "electronic_dielectric_constant": 2.581, "hse06_gap_between_levels_at_gamma_ev": 5.627, "failures": [], "structure_from_the_learned_potential": {"cubic_cell_side_angstrom": 10.923, "positions_angstrom": {"Mg": [[7.174, 4.7, 0.075], [0.814, 8.3, 4.208], [4.031, 10.024, 7.073], [2.579, 3.743, 10.621], [6.336, 8.037, 5.801], [5.594, 5.446, 3.688], [7.886, 10.306, 8.002], [6.985, 7.575, 9.371], [2.379, 5.496, 4.112], [1.024, 10.845, 6.334], [4.959, 1.9, 0.11], [6.439, 2.12, 3.279]], "O": [[8.074, 9.286, 6.355], [6.762, 2.571, 10.715], [2.098, 6.211, 10.769], [1.455, 5.653, 8.403], [8.833, 3.574, 0.617], [0.596, 1.612, 5.377], [5.06, 2.772, 1.901], [0.95, 4.089, 4.374], [1.468, 6.523, 2.589], [7.867, 4.704, 6.451], [1.807, 8.501, 0.915], [5.149, 0.854, 9.028], [0.068, 10.328, 0.23], [1.356, 3.089, 9.145], [2.741, 1.873, 0.333], [9.411, 3.057, 5.07], [10.029, 7.982, 7.399], [0.24, 3.779, 6.912], [8.532, 9.542, 0.927], [2.764, 2.105, 2.929], [8.689, 7.374, 2.438], [9.349, 9.665, 9.301], [3.953, 9.505, 9.037], [5.074, 0.909, 4.156], [7.006, 6.733, 4.48], [5.247, 2.614, 7.17], [4.209, 6.81, 4.225], [7.475, 4.914, 9.017], [2.728, 9.147, 4.386], [7.559, 0.833, 4.731], [0.335, 7.732, 9.618], [7.611, 1.341, 7.987], [4.208, 3.63, 9.521], [9.031, 5.23, 3.933], [5.361, 6.839, 10.242], [6.848, 3.811, 4.187], [7.876, 1.508, 2.104], [6.308, 8.179, 1.461], [0.361, 1.985, 1.798], [5.756, 0.087, 6.64], [2.776, 4.316, 1.528], [2.071, 10.822, 1.82], [10.638, 9.716, 5.46], [5.274, 5.117, 7.502], [3.905, 7.231, 1.496], [6.587, 9.535, 9.287], [2.973, 3.926, 7.174], [2.75, 0.472, 6.952], [10.636, 5.133, 10.374], [0.716, 9.976, 8.129], [5.987, 9.454, 4.52], [1.927, 6.981, 5.429], [6.027, 5.551, 1.589], [9.575, 7.556, 4.846], [3.962, 4.202, 3.879], [0.027, 9.406, 2.76], [6.891, 7.032, 7.493], [4.232, 8.201, 6.446], [4.974, 10.732, 0.35], [8.936, 1.012, 10.651], [8.117, 7.071, 10.832]], "Si": [[3.314, 7.805, 5.116], [8.49, 6.771, 3.912], [8.208, 4.17, 4.928], [0.729, 6.173, 9.816], [7.936, 8.026, 1.163], [5.395, 6.877, 0.928], [1.492, 4.078, 7.901], [6.928, 5.421, 7.598], [6.206, 0.046, 4.956], [2.306, 7.002, 1.309], [5.209, 10.243, 9.777], [8.052, 2.142, 0.661], [0.924, 9.708, 1.505], [6.05, 1.321, 7.733], [10.659, 8.834, 8.609], [0.119, 3.152, 5.359], [9.402, 10.398, 10.804], [9.519, 8.694, 6.018], [1.878, 1.527, 1.688], [4.445, 3.796, 7.962], [3.708, 3.411, 2.485]], "Sr": [[3.681, 7.068, 8.546], [9.344, 3.305, 9.024], [3.263, 2.102, 5.291], [9.674, 0.601, 3.64], [10.75, 4.413, 1.971], [4.424, 9.776, 2.609], [2.197, 0.522, 9.315]]}}, "structure_relaxed_by_dft": {"cubic_cell_side_angstrom": 10.89, "positions_angstrom": {"Mg": [[6.849, 4.486, 0.011], [0.79, 8.252, 4.208], [3.986, 9.945, 7.05], [2.636, 3.792, 10.557], [6.312, 7.983, 5.824], [5.571, 5.44, 3.714], [7.84, 10.313, 7.981], [7.047, 7.57, 9.331], [2.341, 5.463, 4.088], [1.061, 10.764, 6.267], [4.923, 1.674, 0.318], [6.445, 2.088, 3.332]], "O": [[8.042, 9.262, 6.358], [6.635, 2.428, 10.706], [2.094, 6.19, 10.708], [1.406, 5.658, 8.336], [8.673, 3.596, 0.559], [0.616, 1.569, 5.312], [5.09, 2.747, 1.967], [0.936, 4.059, 4.317], [1.47, 6.499, 2.563], [7.958, 4.682, 6.441], [1.854, 8.485, 0.919], [5.05, 0.827, 9.073], [0.099, 10.308, 0.217], [1.418, 3.094, 9.082], [2.829, 1.901, 0.316], [9.389, 2.997, 4.988], [9.995, 7.936, 7.4], [0.224, 3.732, 6.859], [8.526, 9.618, 1.004], [2.75, 2.16, 2.904], [8.703, 7.37, 2.434], [9.314, 9.671, 9.281], [3.898, 9.425, 9.025], [5.038, 0.886, 4.172], [6.982, 6.707, 4.469], [5.149, 2.594, 7.202], [4.192, 6.865, 4.161], [7.329, 4.816, 8.967], [2.68, 9.159, 4.515], [7.521, 0.815, 4.748], [0.337, 7.733, 9.617], [7.531, 1.372, 8.016], [4.166, 4.049, 9.365], [8.996, 5.195, 3.887], [5.46, 6.795, 10.218], [6.81, 3.79, 4.227], [7.875, 1.518, 2.117], [6.352, 8.129, 1.476], [0.383, 2.031, 1.688], [5.714, 0.081, 6.678], [2.884, 4.371, 1.492], [2.089, 10.824, 1.813], [10.598, 9.662, 5.438], [5.308, 5.126, 7.2], [3.927, 7.212, 1.447], [6.545, 9.504, 9.245], [2.934, 3.979, 7.028], [2.755, 0.471, 6.935], [10.596, 5.11, 10.327], [0.705, 9.955, 8.085], [5.936, 9.403, 4.577], [1.902, 6.918, 5.401], [6.001, 5.491, 1.602], [9.536, 7.503, 4.858], [3.954, 4.219, 3.903], [0.061, 9.376, 2.749], [6.945, 7.002, 7.475], [4.215, 8.1, 6.483], [4.945, 10.558, 0.414], [8.93, 1.05, 10.607], [8.266, 7.235, 10.735]], "Si": [[3.286, 7.764, 5.146], [8.466, 6.741, 3.893], [8.206, 4.134, 4.906], [0.712, 6.166, 9.766], [7.984, 8.064, 1.157], [5.434, 6.844, 0.938], [1.483, 4.086, 7.828], [6.932, 5.391, 7.521], [6.163, 0.035, 4.998], [2.325, 6.964, 1.287], [5.151, 10.152, 9.77], [7.993, 2.121, 0.651], [0.957, 9.691, 1.493], [5.962, 1.32, 7.788], [10.615, 8.82, 8.598], [0.124, 3.108, 5.303], [9.393, 10.402, 10.782], [9.482, 8.651, 6.021], [1.902, 1.563, 1.65], [4.412, 3.911, 7.806], [3.739, 3.443, 2.494]], "Sr": [[3.704, 6.974, 8.61], [9.295, 3.352, 8.993], [3.238, 2.079, 5.262], [9.636, 0.556, 3.636], [10.617, 4.414, 1.911], [4.39, 9.62, 2.676], [2.174, 0.546, 9.262]]}}, "run_times": ["melt and quench on the learned potential PET-MAD-S 1.6, 6 runs (99 to 101 atoms): 6,225 to 6,498 s each on 4 vCPUs (AMD EPYC).", "r²SCAN+rVV10 relaxation in VASP, 6 runs (99 to 101 atoms): 276 to 686 s each on 16 vCPUs (Intel Xeon).", "r²SCAN response to a field in VASP, 4 runs (99 to 101 atoms): 688 to 1,376 s each on 16 vCPUs (AMD EPYC, Intel Xeon).", "r²SCAN+rVV10 force constants in VASP, 4 runs (99 to 101 atoms): 423 to 698 s each on 16 vCPUs (AMD EPYC, Intel Xeon).", "r²SCAN+rVV10 elastic constants in VASP, 6 runs (99 to 101 atoms): 650 to 859 s each on 16 vCPUs (AMD EPYC, Intel Xeon).", "HSE06 levels in VASP, 4 runs (99 to 101 atoms): 93 to 112 s each on 16 vCPUs (Intel Xeon).", "r²SCAN optical spectrum in VASP, 4 runs (99 to 101 atoms): 392 to 1,141 s each on 16 vCPUs (AMD EPYC, Intel Xeon)."]}